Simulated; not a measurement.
{"formula": "Na3Ce2TiS6", "space_group": "C2/m", "property": "magnetic ordering temperature, exchange couplings and magnons", "method": {"name": "r²SCAN linear response, with a classical Monte Carlo", "program": "The DFT code and UppASD 6.0.2", "known_error": "On insulators it came within a fifth of the measured ordering temperature for 10 of 16 in our first test, but within a quarter for only 3 of 11 in a second, where it gave 0.5 to 5 times the measured one."}, "notes": ["These values belong to the calculated collinear order, which may well not be the real one, and another order would have others.", "The spins are turned slightly, with all the electrons free to relax, and the energy is mapped on E = −Σ J e·e over pairs of unit vectors, so a positive J favours parallel spins.", "The response is on a k-mesh of 60 points, with 252 empty bands and a smearing of 0.05 eV.", "The Curie–Weiss temperature is much rougher than an ordering temperature, and can have the wrong sign where couplings compete.", "With the same couplings, quantum spins S would have mean-field and Curie–Weiss temperatures (S + 1)/S times as large as these classical ones.", "The remaining notes are on the crystal's structure and ground state.", "r²SCAN leaves the 4f electron of trivalent Ce at the Fermi level, which can make an insulator a metal. A partly filled 4f shell has several states in r²SCAN, and a calculation can end in one that is up to 0.1 eV per atom above the lowest.", "Beside the open 4f shell of trivalent Ce, Eu or Yb, the gap in r²SCAN usually opens at the 4f levels, and was 4 to 8 times too narrow in our tests on five oxides.", "r²SCAN can choose the wrong magnetic order, or give one to a crystal that really has none."], "caution": "Some of these results are doubtful; see the notes after them.", "values": {"neel_temperature_K": null}, "structure": {"cell": {"a": 6.944, "b": 11.959, "c": 6.998, "beta": 108.99}, "sites": [["Na", "2a", 0, 0, 0], ["Na", "4g", 0, 0.3339, 0], ["Ce", "4h", 0, 0.169, 0.5], ["Ti", "2d", 0, 0.5, 0.5], ["S", "4i", 0.2733, 0, 0.7183], ["S", "8j", 0.2324, 0.3465, 0.7301]], "relaxed_in": "r²SCAN", "starting_structure": "a calculated one from the Alexandria database"}, "ground_state": {"method": "r²SCAN", "program": "dft", "energy_above_hull_meV_per_atom": 50, "magnetic_order": "antiferromagnetic"}, "notes_on_the_results": {"notes": ["Because of the f moments of Ce, none of the figures below is given as a value.", "In this calculation it is an insulator, with a gap of 0.28 eV. That is judged on a k-mesh, between whose points so narrow a gap may close. Its spins are Ce 0.99 and Ti 1.00 μB, with what they induce around them. Spin–orbit coupling is left out, and the functional describes the f moments of Ce badly, so what follows may be far from the truth.", "The chief couplings in meV, each with the first atom's number of such neighbours and how their spins lie: Ce–Ti +4.37 (1 at 3.96 Å, opposed), +0.54 (2 at 4.02 Å, parallel); Ce–Ce −0.13 (2 at 3.98 Å, opposed), +0.31 (1 at 4.04 Å, parallel), +0.09 (4 at 6.91 Å, opposed); Ti–Ti −0.48 (2 at 8.10 Å, opposed). They are chosen by strength, number and nearness, and the strongest left out is Ti–Ti +0.25 (2 at 6.94 Å, parallel).", "All of one atom's couplings add up to: Ce −2.98, Ti −5.27 meV. In such a sum each counts as positive where it favours this order. The model fades them out between 7 and 14 Å, and each sum is of the faded ones, though the chief couplings are given whole. In the model, parallel spins lie 5.7 meV per spin below this order, with the structure held.", "Cooled in UppASD, the model ends in another collinear order, 5.9 meV per spin below this order. In that state the Ce–Ti pairs at 3.96 Å that are opposed in this order have a mean cosine of +1.00, and the Ce–Ce pairs at 6.91 Å that are opposed in this order have a mean cosine of +1.00.", "In a classical Monte Carlo (UppASD) the cooled state orders at 13 K, against 33 K in mean field. That state isn't the collinear order that was calculated. Couplings from small turns may not hold so far from the calculated order, so they suggest only that turning some spins would lower it. In one direction its order has next to no stiffness, since its layers or chains are hardly coupled or since couplings cancel, and a lone layer or chain of such spins never quite orders. So the Monte Carlo's figure is only an estimate: the temperature at which the order spreads across the finite sample that was simulated, or across one of its layers. Whether and where the real crystal orders would depend on its anisotropy and on quantum fluctuations, which are left out. The Curie–Weiss temperature is +30 K for these classical spins.", "In our tests this response put near neighbours' couplings up to about 4 meV too far in favour of the order that it started from. With couplings as weak as these, that can decide whether the order is stable, and raise its temperature and its magnons' energies and speeds."]}, "run_times": {"this_property": ["r²SCAN single point (24 atoms, 30 k-points, spin-polarised, light settings): 56 s on 16 vCPUs (Intel Xeon).", "r²SCAN single point with exchange couplings (24 atoms, 60 k-points, spin-polarised): 12 min on 32 vCPUs (Intel Xeon).", "UppASD, classical Heisenberg Monte Carlo temperature scan with the model's ground state (6 spins and 366 couplings per cell, supercells of some thousands of spins): 30 s on 16 vCPUs (AMD EPYC).", "Together these used 6.6 vCPU-hours."]}}